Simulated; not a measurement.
{"material": "TiAl(101) on S-ended Ti₂SC(0001) (211 MAX structure)", "family": "metal films on conducting carbides and nitrides", "design": {"metal": "TiAl(101)", "substrate": "Ti2SC(0001):S"}, "interface": "TiAl(101) on S-ended Ti₂SC(0001) (211 MAX structure)", "metal_structure": "L1₀", "model": "A clean film on a clean face, at 0 K. It is strained to a common cell with at least six of its atoms to a layer, and never to a smaller one or a multiple of that, even where the two lattices match, so it usually meets the face at many different sites. The work of adhesion is the work to part them, or twice the metal's surface energy if that is less. The contact angle follows from it by the Young–Dupré equation.", "method": "r²SCAN+rVV10 with PAW at 450 eV, in the DFT code. The learned potential PET-MAD searched for the face's reconstruction and the film's placing, and DFT relaxed the lowest that it found, with the ceramic's lower half held and the film's outer layers rigid. There is no dipole correction. Each material's crystal and surface energy, and an insulator's band edges, were calculated once beforehand, and aren't among this design's timed runs.", "check_against_measurements": {"summary": "The work of adhesion was compared with published wetting, mostly read at second hand (Samsonov 1980, Xiao 1996, Nicholas 1998, Frage 2002, and others). Nearly all is of liquid drops, whose works were divided by 0.78, the median ratio of the liquids' measured tensions to the calculated surface energies. Only six pairs on these crystals were scored, too few for a verdict. Changes between Ag, Cu, Co and Ni on TiN were 0.89 J/m² off, against 1.68 for predicting none. The one change of substrate was 2.7 J/m² off, against a single doubtful angle for Co on ZrN, so the least change is supported only for a change of metal. On TiN and TiC, Ag, Cu, Co and Sn came out 0.5 to 1.2 J/m² too high. Pairs that reacted in the laboratory or were disputed were left out, though some are allowed here, such as Co on TiC. The angle was not scored, and the height is unchecked. Those six are all on the rock salt structure. Two that were found later, Cu on Mo₂C and Ag on Ti₂SnC, were missed by 0.1 and 0.2 J/m². The second was calculated to wet fully, so its value is just twice silver's surface energy. The other structures are unchecked, as are films of Sb, Bi and compounds.", "properties": {"work of adhesion": {"bar": "missed, with an error in a change of 1.30 J/m² where at most 0.45 was allowed, on 4 independent changes where 8 were needed", "least_change_taken_as_resolved": "1.5 J/m²"}}}, "warnings": ["This face's ending names its highest atoms, or an ionic crystal's highest cation, which needn't make up its whole outer plane.", "The film is perfectly ordered, and none of its elements is let gather at a face. Its contact angle is only formal."], "work_of_adhesion_J_per_m2": 2.9, "work_to_part_J_per_m2": 2.9, "work_to_part_before_sides_relax_J_per_m2": 3.54, "work_to_part_by_PET_MAD_J_per_m2": 2.32, "given_back_as_sides_relax_J_per_m2": {"film": 0.22, "ceramic": 0.43}, "contact_angle_degrees": 65, "metal_surface_energy_J_per_m2": 2.05, "ceramic_surface_energy_mean_of_both_faces_J_per_m2": 2.76, "first_layer_above_highest_ceramic_atom_angstrom": 1.9, "first_layer_to_nearest_ceramic_atom": {"Al–S": {"least_angstrom": 2.3, "mean_angstrom": 2.34, "film_atoms": 7, "film_atoms_near_the_least": 7, "near_means_within_angstrom": 0.35}, "Al–Ti": {"least_angstrom": 3.94, "mean_angstrom": 4.06, "film_atoms": 7, "film_atoms_near_the_least": 7, "near_means_within_angstrom": 0.35}, "Al–C": {"least_angstrom": 4.97, "mean_angstrom": 5.08, "film_atoms": 7, "film_atoms_near_the_least": 7, "near_means_within_angstrom": 0.35}, "Ti–S": {"least_angstrom": 2.38, "mean_angstrom": 2.42, "film_atoms": 7, "film_atoms_near_the_least": 7, "near_means_within_angstrom": 0.35}, "Ti–Ti": {"least_angstrom": 3.49, "mean_angstrom": 3.68, "film_atoms": 7, "film_atoms_near_the_least": 5, "near_means_within_angstrom": 0.35}, "Ti–C": {"least_angstrom": 4.69, "mean_angstrom": 4.81, "film_atoms": 7, "film_atoms_near_the_least": 7, "near_means_within_angstrom": 0.35}}, "in_the_top_angstrom_of_a_cell_of_the_bare_face": "1 S", "area_angstrom2": 97.3, "film_principal_strains": [0.0466, -0.0408], "angle_as_laid_between_film_shortest_in_plane_bond_and_face_shortest_repeat_degrees": 25.3, "k_mesh": [5, 2, 1], "crystals": ["Ti₂SC is indexed in P63/mmc, with a = 3.195 Å, c = 11.201 Å, as DFT relaxed it. It started from the Crystallography Open Database's entry 9008971, which PET-MAD relaxed first.", "TiAl is indexed in P4/mmm, with a = 2.806 Å, c = 4.057 Å, as DFT relaxed it. It started from the Materials Project's entry mp-1953, which PET-MAD relaxed first."], "structure_relaxed_by_PET_MAD": {"cell_angstrom": [[4.793, -2.767, 0.0], [6.391, 16.604, 0.0], [0.0, 0.0, 29.439]], "elements": ["S", "S", "S", "S", "S", "S", "S", "S", "S", "S", "S", "Ti", "Ti", "Ti", "Ti", "Ti", "Ti", "Ti", "Ti", "Ti", "Ti", "Ti", "C", "C", "C", "C", "C", "C", "C", "C", "C", "C", "C", "Ti", "Ti", "Ti", "Ti", "Ti", "Ti", "Ti", "Ti", "Ti", "Ti", "Ti", "S", "S", "S", "S", "S", "S", "S", "S", "S", "S", "S", "Ti", "Ti", "Ti", "Ti", "Ti", "Ti", "Ti", "Ti", "Ti", "Ti", "Ti", "C", "C", "C", "C", "C", "C", "C", "C", "C", "C", "C", "Ti", "Ti", "Ti", "Ti", "Ti", "Ti", "Ti", "Ti", "Ti", "Ti", "Ti", "Ti", "Ti", "Ti", "Ti", "Ti", "Ti", "Ti", "Al", "Al", "Al", "Al", "Al", "Al", "Al", "Ti", "Ti", "Ti", "Ti", "Ti", "Ti", "Ti", "Al", "Al", "Al", "Al", "Al", "Al", "Al", "Ti", "Ti", "Ti", "Ti", "Ti", "Ti", "Ti", "Al", "Al", "Al", "Al", "Al", "Al", "Al", "Ti", "Ti", "Ti", "Ti", "Ti", "Ti", "Ti", "Al", "Al", "Al", "Al", "Al", "Al", "Al"], "positions_angstrom": [[6.37, 12.947, 15.1], [4.78, 10.182, 14.855], [7.998, 10.123, 14.968], [3.237, 7.379, 15.128], [6.39, 7.411, 15.023], [6.42, 1.863, 14.921], [4.839, 4.604, 14.903], [4.831, -0.913, 15.021], [3.168, 1.862, 15.097], [9.489, 12.944, 15.015], [7.989, 15.694, 14.911], [4.792, 11.995, 13.324], [7.995, 6.458, 13.343], [6.377, 9.222, 13.336], [6.402, 3.681, 13.336], [4.814, 6.456, 13.352], [4.801, 0.923, 13.356], [3.218, 3.686, 13.337], [9.588, 14.761, 13.342], [1.597, 0.921, 13.349], [7.968, 11.982, 13.353], [6.364, 14.767, 13.357], [7.976, 13.841, 12.199], [6.391, 11.073, 12.172], [9.572, 11.083, 12.187], [4.793, 8.301, 12.178], [7.991, 8.302, 12.17], [3.213, 5.533, 12.18], [6.397, 5.534, 12.184], [1.599, 2.767, 12.19], [4.809, 2.762, 12.181], [11.184, 13.836, 12.19], [3.198, 0.003, 12.191], [6.388, 12.926, 11.071], [4.795, 10.148, 11.06], [7.983, 10.152, 11.063], [3.199, 7.378, 11.07], [6.396, 7.38, 11.065], [6.4, 1.842, 11.066], [4.803, 4.613, 11.066], [4.794, -0.92, 11.073], [3.197, 1.844, 11.074], [9.578, 12.923, 11.075], [1.594, -0.921, 11.072], [4.793, 11.992, 9.363], [7.989, 6.457, 9.363], [6.391, 9.224, 9.363], [6.391, 3.69, 9.363], [4.793, 6.457, 9.363], [4.793, 0.922, 9.363], [3.196, 3.69, 9.363], [3.196, -1.845, 9.363], [1.598, 0.922, 9.363], [7.989, 11.992, 9.363], [6.391, 14.759, 9.363], [6.391, 12.914, 7.686], [4.793, 10.147, 7.686], [7.989, 10.147, 7.686], [3.196, 7.38, 7.686], [6.391, 7.38, 7.686], [6.391, 1.845, 7.686], [4.793, 4.612, 7.686], [4.793, -0.922, 7.686], [3.196, 1.845, 7.686], [9.586, 12.914, 7.686], [1.598, -0.922, 7.686], [7.989, 13.837, 6.503], [6.391, 11.07, 6.503], [9.586, 11.07, 6.503], [4.793, 8.302, 6.503], [7.989, 8.302, 6.503], [3.195, 5.535, 6.503], [6.391, 5.535, 6.503], [1.598, 2.768, 6.503], [4.793, 2.768, 6.503], [4.793, -2.767, 6.503], [3.195, 0.0, 6.503], [4.793, 11.992, 5.5], [7.988, 6.458, 5.5], [6.39, 9.225, 5.5], [6.39, 3.69, 5.5], [4.793, 6.458, 5.5], [4.793, 0.923, 5.5], [3.195, 3.69, 5.5], [3.195, -1.844, 5.5], [1.597, 0.923, 5.5], [7.988, 11.992, 5.5], [6.39, 14.76, 5.5], [12.8, 14.433, 16.823], [12.651, 11.608, 16.921], [13.008, 17.166, 16.935], [13.126, 19.945, 16.867], [13.507, 22.733, 16.976], [13.712, 25.457, 16.962], [18.88, 25.51, 16.84], [10.32, 13.043, 17.196], [16.413, 26.867, 17.186], [10.388, 15.826, 17.2], [15.458, 15.824, 17.19], [15.596, 18.625, 17.163], [15.914, 21.365, 17.14], [16.193, 24.13, 17.15], [9.428, 14.522, 19.345], [15.597, 28.381, 19.322], [14.42, 14.552, 19.334], [14.646, 17.312, 19.332], [14.858, 20.105, 19.312], [15.122, 22.858, 19.317], [15.346, 25.615, 19.326], [11.878, 13.16, 19.322], [18.019, 26.993, 19.289], [12.05, 15.919, 19.287], [12.288, 18.697, 19.324], [12.486, 21.465, 19.291], [17.534, 21.468, 19.314], [17.792, 24.249, 19.29], [11.051, 14.626, 21.632], [17.214, 28.463, 21.632], [11.28, 17.394, 21.632], [11.508, 20.161, 21.632], [16.529, 20.161, 21.632], [16.758, 22.928, 21.632], [16.986, 25.696, 21.632], [13.448, 13.242, 21.632], [19.611, 27.079, 21.632], [13.676, 16.01, 21.632], [13.904, 18.777, 21.632], [14.133, 21.544, 21.632], [14.361, 24.312, 21.632], [14.589, 27.079, 21.632], [12.676, 14.626, 23.939], [12.448, 11.859, 23.939], [12.905, 17.394, 23.939], [13.133, 20.161, 23.939], [13.361, 22.928, 23.939], [13.589, 25.696, 23.939], [18.611, 25.696, 23.939], [10.052, 13.242, 23.939], [16.214, 27.079, 23.939], [10.28, 16.01, 23.939], [15.301, 16.01, 23.939], [15.53, 18.777, 23.939], [15.758, 21.544, 23.939], [15.986, 24.312, 23.939]]}, "structure_relaxed_by_DFT": {"cell_angstrom": [[4.793, -2.767, 0.0], [6.391, 16.604, 0.0], [0.0, 0.0, 29.439]], "elements": ["S", "S", "S", "S", "S", "S", "S", "S", "S", "S", "S", "Ti", "Ti", "Ti", "Ti", "Ti", "Ti", "Ti", "Ti", "Ti", "Ti", "Ti", "C", "C", "C", "C", "C", "C", "C", "C", "C", "C", "C", "Ti", "Ti", "Ti", "Ti", "Ti", "Ti", "Ti", "Ti", "Ti", "Ti", "Ti", "S", "S", "S", "S", "S", "S", "S", "S", "S", "S", "S", "Ti", "Ti", "Ti", "Ti", "Ti", "Ti", "Ti", "Ti", "Ti", "Ti", "Ti", "C", "C", "C", "C", "C", "C", "C", "C", "C", "C", "C", "Ti", "Ti", "Ti", "Ti", "Ti", "Ti", "Ti", "Ti", "Ti", "Ti", "Ti", "Ti", "Ti", "Ti", "Ti", "Ti", "Ti", "Ti", "Al", "Al", "Al", "Al", "Al", "Al", "Al", "Ti", "Ti", "Ti", "Ti", "Ti", "Ti", "Ti", "Al", "Al", "Al", "Al", "Al", "Al", "Al", "Ti", "Ti", "Ti", "Ti", "Ti", "Ti", "Ti", "Al", "Al", "Al", "Al", "Al", "Al", "Al", "Ti", "Ti", "Ti", "Ti", "Ti", "Ti", "Ti", "Al", "Al", "Al", "Al", "Al", "Al", "Al"], "positions_angstrom": [[6.376, 12.938, 15.076], [4.78, 10.177, 14.812], [7.99, 10.124, 14.94], [3.224, 7.377, 15.079], [6.4, 7.383, 14.991], [6.422, 1.851, 14.871], [4.813, 4.597, 14.85], [4.821, -0.928, 14.982], [3.172, 1.85, 15.064], [9.51, 12.943, 14.971], [7.983, 15.687, 14.863], [4.786, 11.995, 13.27], [7.994, 6.462, 13.292], [6.38, 9.222, 13.294], [6.393, 3.678, 13.287], [4.815, 6.452, 13.284], [4.809, 0.92, 13.292], [3.209, 3.691, 13.283], [9.577, 14.764, 13.288], [1.59, 0.91, 13.292], [7.971, 11.977, 13.299], [6.371, 14.771, 13.297], [7.973, 13.838, 12.186], [6.39, 11.071, 12.159], [9.569, 11.08, 12.178], [4.792, 8.298, 12.167], [7.991, 8.3, 12.159], [3.209, 5.532, 12.161], [6.394, 5.534, 12.168], [1.595, 2.765, 12.177], [4.804, 2.757, 12.163], [11.182, 13.834, 12.168], [3.194, 0.002, 12.175], [6.384, 12.925, 11.065], [4.798, 10.145, 11.055], [7.984, 10.145, 11.055], [3.196, 7.377, 11.063], [6.394, 7.38, 11.057], [6.4, 1.838, 11.054], [4.8, 4.608, 11.057], [4.789, -0.922, 11.065], [3.195, 1.843, 11.066], [9.577, 12.921, 11.067], [1.595, -0.928, 11.059], [4.793, 11.992, 9.363], [7.989, 6.457, 9.363], [6.391, 9.224, 9.363], [6.391, 3.69, 9.363], [4.793, 6.457, 9.363], [4.793, 0.922, 9.363], [3.196, 3.69, 9.363], [3.196, -1.845, 9.363], [1.598, 0.922, 9.363], [7.989, 11.992, 9.363], [6.391, 14.759, 9.363], [6.391, 12.914, 7.686], [4.793, 10.147, 7.686], [7.989, 10.147, 7.686], [3.196, 7.38, 7.686], [6.391, 7.38, 7.686], [6.391, 1.845, 7.686], [4.793, 4.612, 7.686], [4.793, -0.922, 7.686], [3.196, 1.845, 7.686], [9.586, 12.914, 7.686], [1.598, -0.922, 7.686], [7.989, 13.837, 6.503], [6.391, 11.07, 6.503], [9.586, 11.07, 6.503], [4.793, 8.302, 6.503], [7.989, 8.302, 6.503], [3.195, 5.535, 6.503], [6.391, 5.535, 6.503], [1.598, 2.768, 6.503], [4.793, 2.768, 6.503], [4.793, -2.767, 6.503], [3.195, 0.0, 6.503], [4.793, 11.992, 5.5], [7.988, 6.458, 5.5], [6.39, 9.225, 5.5], [6.39, 3.69, 5.5], [4.793, 6.458, 5.5], [4.793, 0.923, 5.5], [3.195, 3.69, 5.5], [3.195, -1.844, 5.5], [1.597, 0.923, 5.5], [7.988, 11.992, 5.5], [6.39, 14.76, 5.5], [12.8, 14.434, 16.77], [12.646, 11.603, 16.842], [13.024, 17.164, 16.867], [13.154, 19.932, 16.806], [13.512, 22.709, 16.928], [13.685, 25.448, 16.872], [18.839, 25.497, 16.828], [10.306, 13.041, 17.134], [16.407, 26.883, 17.106], [10.411, 15.836, 17.131], [15.468, 15.827, 17.125], [15.638, 18.621, 17.109], [15.917, 21.356, 17.071], [16.178, 24.134, 17.1], [9.424, 14.514, 19.242], [15.591, 28.367, 19.248], [14.424, 14.544, 19.25], [14.65, 17.306, 19.24], [14.864, 20.098, 19.227], [15.118, 22.846, 19.238], [15.34, 25.608, 19.231], [11.869, 13.159, 19.242], [18.01, 26.988, 19.208], [12.048, 15.918, 19.216], [12.281, 18.695, 19.244], [12.485, 21.456, 19.226], [17.527, 21.459, 19.227], [17.779, 24.236, 19.227], [11.046, 14.636, 21.538], [17.209, 28.473, 21.538], [11.274, 17.404, 21.538], [11.503, 20.171, 21.538], [16.524, 20.171, 21.538], [16.752, 22.938, 21.538], [16.98, 25.706, 21.538], [13.443, 13.253, 21.538], [19.605, 27.089, 21.538], [13.671, 16.02, 21.538], [13.899, 18.787, 21.538], [14.127, 21.555, 21.538], [14.356, 24.322, 21.538], [14.584, 27.089, 21.538], [12.671, 14.636, 23.846], [12.443, 11.869, 23.846], [12.899, 17.404, 23.846], [13.128, 20.171, 23.846], [13.356, 22.938, 23.846], [13.584, 25.706, 23.846], [18.606, 25.706, 23.846], [10.046, 13.253, 23.846], [16.209, 27.089, 23.846], [10.274, 16.02, 23.846], [15.296, 16.02, 23.846], [15.524, 18.787, 23.846], [15.752, 21.555, 23.846], [15.981, 24.322, 23.846]]}, "run_times": ["search of a film's placings with PET-MAD (144 atoms): 80 s on 16 vCPUs (AMD EPYC).", "r²SCAN+rVV10 relaxation of a slab, 5 runs (56 to 144 atoms): 39 to 819 s each on 16 vCPUs (AMD EPYC, Intel Xeon)."]}